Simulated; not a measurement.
{"formula": "La2VIr3P4", "space_group": "P-4m2", "property": "altermagnetism and spin splitting", "method": {"name": "r²SCAN", "program": "dft", "known_error": "Its classing of a given order agreed with a second analysis for all 137 antiferromagnets in our tests, so it is as sure as the calculated order and structure."}, "notes": ["The values leave out spin–orbit coupling.", "The remaining notes are on the crystal's structure and ground state.", "r²SCAN can give a metal moments that are too large, or that the real one lacks, and can choose the wrong order."], "structure": {"cell": {"a": 4.244, "c": 9.623}, "sites": [["La", "2g", 0, 0.5, 0.2617], ["V", "1a", 0, 0, 0], ["Ir", "1b", 0.5, 0.5, 0], ["Ir", "2g", 0, 0.5, 0.6084], ["P", "1c", 0.5, 0.5, 0.5], ["P", "1d", 0, 0, 0.5], ["P", "2g", 0, 0.5, 0.87]], "relaxed_in": "r²SCAN", "starting_structure": "a calculated one from the Alexandria database"}, "values": {"is_altermagnet": false, "largest_spin_moment_within_a_sphere_μB": 1.86}, "ground_state": {"method": "r²SCAN", "program": "dft", "energy_above_hull_meV_per_atom": 24, "magnetic_order": "antiferromagnetic"}, "notes_on_the_results": {"notes": ["In the calculated order, spins are parallel out to 9.49 Å, and opposed in all of the V–V pairs at 9.62 Å and in all at 10.52 Å. The real crystal's pattern can be another.", "It isn't an altermagnet, since a translation takes one spin's atoms to the other's, which makes the two spins' bands the same at every k-point. None of the orders that were searched is one."]}}